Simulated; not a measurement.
{"formula": "Sc8Co2Al", "space_group": "C2/m", "property": "Bader charges", "method": {"name": "r²SCAN, with Bader's analysis of the density", "program": "our DFT code", "known_error": "In our tests on over 100 crystals, our DFT code's and VASP's mean charges of an element differed by 0.01 e in the median, and by about 0.3 e at most, in perchlorates, where our DFT code's match a calculation with all the electrons."}, "notes": ["Sites are numbered by element in the order of the structure's list, and are given only where an element's atoms differ by 0.05 e or more.", "A Bader charge is not an oxidation state: in a salt it's usually smaller, and in an alloy it also counts how the atoms share the space.", "Our own script averages the atoms' charges, and gives any maximum of the density on a bond between two like atoms of a non-metal or metalloid to those atoms.", "Electrons between the atoms, as in an electride, count as an atom's unless the density has a maximum there.", "The remaining notes are on the crystal's structure and ground state.", "r²SCAN puts the magnetic metals Cr, Fe and Co too low in energy beside many of their compounds, so one that has been made can seem unstable, most of all where that element is among its competing phases.", "r²SCAN can give a metal moments that are too large, or that the real one lacks, and can choose the wrong order."], "caution": "The crystal's structure or ground state is in some doubt; see the notes after the results.", "values": {"mean_charges_e": {"Sc": 1.13, "Co": -3.2, "Al": -2.61}, "charges_of_unlike_sites_e": {"Sc1": 1.17, "Sc2": 1.02, "Sc3": 1.15}, "mean_basin_volumes_Å3": {"Sc": 15.2, "Co": 34.5, "Al": 41.2}}, "structure": {"cell": {"a": 8.179, "b": 12.222, "c": 4.763, "beta": 103.21}, "sites": [["Sc", "4g", 0, 0.2495, 0], ["Sc", "4i", 0.3811, 0, 0.1954], ["Sc", "8j", 0.1941, 0.131, 0.5748], ["Co", "4h", 0, 0.3121, 0.5], ["Al", "2a", 0, 0, 0]], "relaxed_in": "r²SCAN", "starting_structure": "a calculated one from the Alexandria database"}, "ground_state": {"method": "r²SCAN", "program": "our DFT code", "energy_above_hull_meV_per_atom": 98, "magnetic_order": "antiferromagnetic", "kind_of_order_is_decided_in_this_method": false}, "notes_on_the_results": {"notes": ["The remaining notes are on the crystal's structure and ground state.", "The magnetic order is undecided, since the lowest states are too close to rank with confidence."]}, "run_times": {"this_property": ["Our DFT code, r²SCAN single point with Bader charges (22 atoms, 192 k-points, spin-polarised): 82 s on 16 vCPUs (AMD EPYC)."]}}